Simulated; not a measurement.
{"formula": "BiNi2SnO6", "space_group": "R3", "property": "altermagnetism and spin splitting", "method": {"name": "r²SCAN+U (U = 2.4 eV on Ni)", "program": "dft", "known_error": "Its classing of a given order agreed with a second analysis for all 137 antiferromagnets in our tests, so it is as sure as the calculated order and structure."}, "notes": ["These values belong to the calculated collinear order, which may well not be the real one, and another order would have others.", "The values leave out spin–orbit coupling.", "The remaining notes are on the crystal's structure and ground state.", "In our tests on oxides of divalent Mn or Ni, the gap in r²SCAN with a U was mostly too narrow, by up to 1.8 eV.", "r²SCAN+U can choose the wrong magnetic order, or give one to a crystal that really has none."], "structure": {"cell": {"a": 5.344, "c": 14.21}, "sites": [["Bi", "3a", 0, 0, 0], ["Ni", "3a", 0, 0, 0.2099], ["Ni", "3a", 0, 0, 0.7147], ["Sn", "3a", 0, 0, 0.5077], ["O", "9b", 0.0272, 0.3552, 0.7819], ["O", "9b", 0.0644, 0.703, 0.2778]], "relaxed_in": "r²SCAN+U (U = 2.4 eV on Ni)", "starting_structure": "a calculated one from the Alexandria database"}, "values": {"is_altermagnet": false, "largest_spin_moment_within_a_sphere_μB": 1.7}, "ground_state": {"method": "r²SCAN+U", "program": "dft", "energy_above_hull_meV_per_atom": 66, "magnetic_order": "antiferromagnetic"}, "notes_on_the_results": {"notes": ["In the calculated order, spins are parallel out to 3.85 Å, and opposed in all of the Ni1–Ni2 pairs at 3.93 Å and in none of the Ni1–Ni1 pairs at 5.34 Å. An element's sites are numbered as they come in the structure. The real crystal's pattern can be another.", "It isn't an altermagnet, since a translation takes one spin's atoms to the other's, which makes the two spins' bands the same at every k-point. None of the orders that were searched is one."]}}